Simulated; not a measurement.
{"formula": "Fe5Pt", "space_group": "Cmmm", "property": "optical response and colour of a metal", "method": {"name": "r²SCAN", "program": "dft", "known_error": "In our tests on 21 metals, its reflectance near 633 nm missed the measured one by 4 percentage points in the median, but by 19 to 28 in copper, TiN and AuAl₂, and in an earlier test by 38 in VN."}, "notes": ["The spectrum is that of independent particles, without local fields or spin–orbit coupling. The free electrons' damping isn't calculated, but taken as 0.1 eV. The transitions between bands are smeared by 0.1 eV, and their lifetimes, which would smooth peaks and dips, are left out.", "A reflectance is a flat surface's at normal incidence, and the colour is that of its mirror reflection in daylight. They and ε are means over polarisations. The film is free-standing and has that mean ε, and the sunlight is AM1.5G. The sphere is far smaller than the wavelength, and a value for a range is a mean over photon energy.", "These are the figures of the magnetic order that is given, and can change much with that order. The plasma energy and colour can be far off if the moments are false.", "The lowest plasmon is taken as the first energy at which ε₁ rises through zero with an ε₂ under 2, or under 5 if that zero is sharp.", "The remaining notes are on the crystal's structure and ground state.", "r²SCAN puts the magnetic metals Cr, Fe and Co too low in energy beside many of their compounds, so one that has been made can seem unstable, most of all where that element is among its competing phases.", "r²SCAN can give a metal moments that are too large, or that the real one lacks, and can choose the wrong order."], "caution": "The crystal's structure or ground state is in some doubt; see the notes after the results.", "values": {"unscreened_plasma_energy_of_free_electrons_eV": 6.17, "least_unscreened_plasma_energy_over_polarisations_eV": 6.09, "polarisation_of_plasmon_and_onset": "none, as they are those of the mean ε", "lowest_plasmon_eV": null, "interband_onset_eV": null, "reflectance_percent": {"450 nm": 52, "550 nm": 58, "633 nm": 56, "650 nm": 57}, "permittivity_at_633_nm": {"ε1": -3.6, "ε2": 18}, "interband_ε2": {"0.5 eV": 53, "0.75 eV": 35, "1 eV": 29, "1.25 eV": 26, "1.5 eV": 22, "2 eV": 18, "3 eV": 14, "5 eV": 6.4}, "plasmonic_quality_−ε1/ε2_at_633_nm": 0.2, "colour_CIELAB": {"L*": 80, "a*": -2, "b*": 5, "C*": 5}, "sunlight_absorbed_by_an_opaque_piece_percent": 35, "daylight_through_a_10_nm_film_percent": 24, "width_of_hyperbolic_range_eV": 0.0, "absorption_of_a_small_sphere_in_water_um2_per_um3": {"400 to 700 nm": 17, "700 to 1350 nm": 5.0}, "mean_interband_ε2_from_800_to_2500_nm": 31}, "structure": {"cell": {"a": 2.899, "b": 12.449, "c": 4.186}, "sites": [["Fe", "2a", 0, 0, 0], ["Fe", "4i", 0, 0.3319, 0], ["Fe", "4j", 0, 0.1719, 0.5], ["Pt", "2c", 0.5, 0, 0.5]], "relaxed_in": "r²SCAN", "starting_structure": "a calculated one from the Alexandria database"}, "ground_state": {"method": "r²SCAN", "program": "dft", "energy_above_hull_meV_per_atom": 27, "magnetic_order": "ferromagnetic"}, "notes_on_the_results": {"notes": ["The DFT code found the electrons' ground state again for the spectrum, with its own PAW datasets, at the structure that an earlier build had relaxed. The spectrum's ε₁ includes, at each photon energy, the part from the empty bands above those that are summed, and from the atoms' cores where their datasets allow that.", "The free electrons' plasma energy is 6.17 eV (6.3 along a, 6.1 along b and 6.1 along c). The mean ε₁ first rises through zero at 3.23 eV, but with an ε₂ of 14 that is too damped to count as a plasmon. The mean ε has no plasmon up to 24 eV.", "The mean ε₂ of the transitions between bands is already over 1 at 0.3 eV, the lowest energy that is looked at, so no onset is given.", "At 633 nm, by axis, ε is −7.1 + 18i along a, −3.8 + 17i along b and 0.18 + 19i along c. Depending on the polarisation, it reflects 61% along a, 56% along b and 52% along c, a contrast of 8 points by the unrounded values.", "The absorption of a small sphere of it in water has no strong, clear peak between 0.5 and 5 eV, but rises to 83 μm² per μm³ by 5 eV. The sphere's plasmon needs ε₁ near −3.5 and a small ε₂.", "From 3.11 eV to 3.44 eV, ε₁ is negative for one polarisation and positive for another, and that is the widest of several such stretches. But to count as hyperbolic it has to be larger in size than ε₂ in both, and no such range is 0.05 eV wide. Within that stretch it comes nearest at 3.22 eV, where ε is −0.21 + 13i along a, −1.1 + 14i along b and 1.1 + 14i along c.", "The remaining notes are on the crystal's structure and ground state.", "The crystal lies 27 meV per atom above another structure of this formula, one from Alexandria in space group Cmmm too but with its atoms arranged differently."]}, "run_times": {"this_property": ["r²SCAN single point with independent-particle optics (6 atoms, 1,120 k-points, 55 empty bands, k·p interpolation between 560 of the k-points, spin-polarised): 58 s on 16 vCPUs (Intel Xeon)."]}}